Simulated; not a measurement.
{"formula": "BaWO4", "space_group": "P2_1/c", "property": "point defect", "of": {"defect": "interstitial H"}, "method": {"name": "DD-RSH-CAM supercell at one k-point, with the atoms held where r²SCAN left them after a search in PBEsol, and corrected for its size", "program": "VASP 6.6.1, with our DFT code for the band gap and the permittivities, and pydefect 0.10.1 for the correction", "known_error": "This sort of defect wasn't checked systematically, but donors' levels deeper than 0.1 eV were 0.4 eV from measured ones on average, and anion vacancies' 0.2 eV."}, "notes": ["Charges from +1 to −1 were calculated, in a supercell of 96 atoms whose images lie 10.4 Å apart. There, at one mean-value k-point, away from Γ, VASP relaxed eleven defect structures with PBEsol, and then, with r²SCAN, the best at each charge that the defect held. A relaxation stops, often at its first step in the second functional, once it is predicted to gain under 4 meV more in the first or 8 meV in the second, and that gain is counted. One that runs out of steps may have up to 50 meV left. The size correction (after Kumagai and Oba) uses a static permittivity of 13.5 to 18.4 by axis.", "Only its likeliest places were calculated, so a lower one may have been missed. Only the nearest neighbours are listed, so longer bonds may be left out.", "The remaining notes are on the crystal's structure and ground state.", "A real form can lie above another if it is made at high pressure or temperature. DFT can also misrank two forms, as r²SCAN puts rutile above anatase, and hcp Co above bcc.", "In a wide-gap oxide of Ti, V, Nb, Ta, Mo or W, the gap in r²SCAN is typically 0 to 15% below the measured edge of absorption, by our tests."], "caution": "Some of these results are doubtful; see the notes after them.", "values": {"host_band_gap_eV": 6.54, "stable_charges": [1, 0, -1], "transition_levels": [{"charges": "+1/0", "above_valence_band_eV": 4.61, "below_conduction_band_eV": 1.93}, {"charges": "0/-1", "above_valence_band_eV": 5.95, "below_conduction_band_eV": 0.59}]}, "structure": {"cell": {"a": 7.513, "b": 7.168, "c": 14.758, "beta": 116.23}, "sites": [["Ba", "4e", -0.0002, 0.1539, 0.1574], ["Ba", "4e", 0.4969, 0.5633, 0.8536], ["W", "4e", 0.0112, 0.1563, 0.4186], ["W", "4e", 0.4269, 0.5546, 0.5838], ["O", "4e", 0.1237, 0.0736, 0.5746], ["O", "4e", 0.1437, 0.7515, 0.7056], ["O", "4e", 0.1606, 0.1358, 0.974], ["O", "4e", 0.1779, 0.0232, 0.3875], ["O", "4e", 0.2235, 0.7264, 0.5465], ["O", "4e", 0.3797, 0.0856, 0.1718], ["O", "4e", 0.374, 0.1885, 0.83], ["O", "4e", 0.4223, 0.635, 0.4464]], "relaxed_in": "r²SCAN", "starting_structure": "a calculated one from the Materials Project"}, "ground_state": {"method": "r²SCAN", "program": "our DFT code", "energy_above_hull_meV_per_atom": 35, "magnetic_order": "none"}, "notes_on_the_results": {"notes": ["VASP then ran DD-RSH-CAM on four of the defect's structures and on the perfect cell, with the atoms held. Those are the states that were stable in r²SCAN or might become so, and the hybrid hasn't tested any other charge. The valence-band top is the perfect cell's highest level, moved by r²SCAN's step from its k-point to the true top, and the gap of 6.5 eV is DD-RSH-CAM's by our DFT code. These values leave out spin–orbit coupling, which narrows the ground state's gap by 0.06 eV. DD-RSH-CAM's share of exact exchange falls from 100% at short range to 25% at long range, which is the inverse of the crystal's electronic permittivity, and is half way between at 0.3 Å. Where a band edge is made of d levels whose shell isn't full, DD-RSH-CAM's gap can be far too wide: by 1 to 3 eV in the monoxides from MnO to NiO (Liu et al., 2020, J. Phys.: Condens. Matter 32, 015502). In our tests it is 0.7 eV too wide in TiO₂, whose shell is empty, and in LiCoO₂, whose cobalt has no moment, it is 6.5 eV where HSE06 gives 4.2.", "As the Fermi level rises through the gap, the defect's charge goes from +1 to 0, then −1. (+1/0) lies 4.61 eV above the valence-band top and 1.93 eV below the conduction-band bottom. (0/−1) lies 5.95 eV above the valence-band top and 0.59 eV below the conduction-band bottom.", "Counting from the valence-band top, the study from r²SCAN's energies, in HSE06's gap of 5.1 eV, has (+1/0) at 3.75 eV; (0/−1) unsettled at 4.51 eV. That puts (+1/0) 1.39 eV below HSE06's conduction-band bottom. That study's energy at a charge of 0 isn't plain r²SCAN's, whose self-interaction tends to spread a carrier. The trapped electron's energy is taken from its orbital, as calculated in the same structure without that carrier.", "At a charge of +1, it has 1 O at 1.03 Å. At a charge of 0, with one unpaired electron and 76% of the atoms' spin on one W, it has 1 O at 0.99 Å. At a charge of −1, it has 1 W at 1.77 Å, 1 O at 2.15 Å and 2 Ba at 2.55 to 2.59 Å, and one O atom has moved 0.8 Å away from it.", "At a charge of −1, DD-RSH-CAM leaves a force of 0.7 eV/Å, net of any in the perfect cell, on an atom, so that state might gain up to some tenths of an eV by relaxing. With self-interaction taken out, the study in r²SCAN traps an electron 1.39 eV from the conduction-band bottom, at a charge of 0. Methods can differ by half an eV or more on such a carrier, even on one structure.", "In the study in r²SCAN, the last electron at a charge of −1 is bound hardly more deeply, if at all, than one that traps itself in the perfect crystal, which gains 0.61 eV with its self-interaction avoided. So it may belong or pass to the host, and that charge may not be stable.", "The remaining notes are on the crystal's structure and ground state.", "The crystal lies 35 meV per atom above another structure of this formula, one from the Materials Project in space group I4_1/a."]}, "run_times": {"this_property": ["Our DFT code, r²SCAN DFPT permittivity and Born charges with their ground state (48 atoms, 18 k-points, further k-points of its own for the field's response): 41 s on 16 vCPUs (AMD EPYC).", "Our DFT code, RPA@r²SCAN dielectric matrix at one q-point with its ground state (48 atoms, 2 k-points, 2,974 empty bands, 100 eV screening cutoff): 6.6 min on 16 vCPUs (AMD EPYC).", "Our DFT code, DD-RSH-CAM single point (48 atoms, 8 k-points): 2.5 min on 32 vCPUs (AMD EPYC).", "Our DFT code, DD-RSH-CAM's screened stand-in single point with band energies (48 atoms, 8 k-points, bands at 1 k-point): 4.0 min on 32 vCPUs (AMD EPYC).", "Our DFT code, r²SCAN single point (48 atoms, 18 k-points): 12 s on 16 vCPUs (AMD EPYC).", "Our DFT code, HSE06 single point with band energies (48 atoms, 8 k-points, bands at 1 k-point): 2.3 min on 32 vCPUs (AMD EPYC).", "Our DFT code, r²SCAN single point with band energies (48 atoms, 32 k-points, bands at 4 k-points): 16 s on 16 vCPUs (AMD EPYC).", "Our DFT code, r²SCAN DFPT Γ-point phonons, permittivity and Born charges with their ground state (48 atoms, 18 k-points, further k-points of its own for the field's response): 4.6 min on 16 vCPUs (AMD EPYC).", "pydefect, finite-size charge corrections, 21 runs: 2 to 5 s each on 4 vCPUs, summing to 65 s.", "Its runs, timed or not, include those on the perfect crystal, and the semilocal search for the defect's structures."]}}